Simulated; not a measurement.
{"formula": "LaScNi4Ga2", "space_group": "P-6m2", "property": "orbital make-up of the electronic states", "method": {"name": "r²SCAN, with Löwdin's projections of the states", "program": "our DFT code", "known_error": "In our tests on 61 crystals, our DFT code and VASP agreed within 0.05 eV on a centre and 1 point on a share nine times in ten, but another choice of orbitals often changes a share by 10 to 60% of itself, and typically moves a centre by 0.1 eV, or by 0.3 for an early metal's d and 0.7 for a metal's p."}, "notes": ["Our DFT code projects the states on free atoms' orbitals, made orthogonal by Löwdin's method, and our own script averages over energy, so counts and shares are approximate.", "A shell's centre is the mean energy of the middle 80% of its filled states, over all its element's atoms, and its marks are the means around their 10% and 90% points. Its count includes its share of the bonds, so a formally empty shell has one too.", "Energies are from the Fermi level, and states are counted down to −12 eV, or −17 for La 5d, Sc 3d, Ga 4s and Ga 4p. A shell may have gaps between its marks, so its centre is a mean and needn't be a level. Weight in a distant band can pull a mark far out, and the centre too.", "Densities of states are of both spins, and are converged to about 5%, except beside narrow peaks and in dips. Those at the Fermi level are averaged over about 0.1 eV, so beside a steep edge they take in its tail.", "The rest of the states lies in shells that aren't named, such as most elements' outer s, or in no orbital, as between the atoms. Most metals' empty p shells aren't projected on, so their neighbours' counts and shares take in part of that weight.", "The d shells of La and Sc are wide enough to take in part of the neighbours' states, so their weight in the filled states and at the Fermi level can be too high.", "The f shell of La is empty in the free atom, so its count is mixed in from other states, and its weight in the filled states and at the Fermi level depends much on the projection."], "values": {"filled_shells": {"La 5d": {"electrons_per_atom": 2.2, "centre_eV": -2.32, "lower_mark_eV": -6.1, "upper_mark_eV": -0.4}, "La 4f": {"electrons_per_atom": 0.2, "centre_eV": -1.64, "lower_mark_eV": -3.7, "upper_mark_eV": -0.3}, "Sc 3d": {"electrons_per_atom": 1.9, "centre_eV": -2.35, "lower_mark_eV": -5.4, "upper_mark_eV": -0.4}, "Ni 3d": {"electrons_per_atom": 8.9, "centre_eV": -1.91, "lower_mark_eV": -3.2, "upper_mark_eV": -1.0}, "Ga 4s": {"electrons_per_atom": 1.3, "centre_eV": -7.19, "lower_mark_eV": -8.5, "upper_mark_eV": -3.2}, "Ga 4p": {"electrons_per_atom": 2.6, "centre_eV": -3.08, "lower_mark_eV": -5.4, "upper_mark_eV": -0.6}}, "states_at_the_fermi_level_per_eV_per_atom": 0.53, "mean_states_per_eV_per_atom_in_ranges_from_the_fermi_level": {"−1.5 to 0 eV": 1.3, "−0.3 to 0 eV": 0.61, "0 to 0.3 eV": 0.62, "0 to 1.5 eV": 0.63}, "shares_at_the_fermi_level_percent": {"Ni 3d": 36, "Ga 4p": 23, "La 5d": 14, "Sc 3d": 11, "La 4f": 2, "Ga 4s": 1, "the rest": 13}, "states_at_the_fermi_level_per_eV_per_atom_of_its_element": {"La 5d": 0.58, "La 4f": 0.081, "Sc 3d": 0.46, "Ni 3d": 0.38, "Ga 4s": 0.025, "Ga 4p": 0.5}}, "structure": {"cell": {"a": 4.117, "c": 8.799}, "sites": [["La", "1a", 0, 0, 0], ["Sc", "1d", "1/3", "2/3", 0.5], ["Ni", "2g", 0, 0, 0.3379], ["Ni", "2h", "1/3", "2/3", 0.214], ["Ga", "2i", "2/3", "1/3", 0.278]], "relaxed_in": "r²SCAN", "starting_structure": "a calculated one from the Open Quantum Materials Database"}, "ground_state": {"method": "r²SCAN", "program": "our DFT code", "energy_above_hull_meV_per_atom": 42, "magnetic_order": "none"}, "notes_on_the_results": {"notes": ["Within 1.5 eV of the Fermi level the density of states, per eV and atom and averaged over about 0.1 eV, is highest (3.01) at −1.15 eV. It stays above half of that from −2.68 to −0.98 eV, which reaches beyond those 1.5 eV. Within 1.5 eV of the Fermi level it is lowest (0.28) at the upper end of that range."]}, "run_times": {"this_property": ["Our DFT code, r²SCAN single point with density of states (8 atoms, 400 k-points, 2,592-point k-mesh for the density of states): 63 s on 4 vCPUs (AMD EPYC)."]}}